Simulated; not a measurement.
{"formula": "Al5As2PSe3", "space_group": "Pmm2", "property": "lattice thermal conductivity", "of": {"temperature_K": 300}, "method": {"name": "the phonons' Boltzmann equation with three-phonon, four-phonon and isotope scattering, and wave-like tunnelling between branches, on forces from r²SCAN", "program": "The DFT code, phono3py 4.13 and FourPhonon 1.3, with our own scripts for the force constants", "known_error": "In our test of r²SCAN near 300 K on 44 crystals that are bonded in three dimensions, it lay typically 13% above single crystals' measured values and 50% above polycrystals', and one in ten was off by a factor of 2."}, "notes": ["As and P are ordered here on sites with like surroundings, over which a real sample may mix them at random. The conductivity is the ordered model's. Scattering by disorder is left out, so the disordered alloy's may be several times lower, above all where it mixes unlike masses.", "The conductivity is a mean over directions, for the perfect lattice as it is at 0 K, whether or not that survives to this temperature.", "The force constants were fitted to the forces in 128 randomly displaced supercells, with Born charges found by perturbation theory with r²SCAN.", "The strongest bonds set the cubic forces' share, which says little of a loosely held atom.", "The carriers' medians are weighted by the heat that each mode carries, and that of the free path needn't be the product of the other two. These medians follow whichever modes still carry the heat, so more scattering can raise them.", "The carriers' speed along a direction is only its part that way, and the figures that name no direction are of the mean.", "Branches are counted from the lowest at each wavevector.", "The phonons' mesh has 825 wavevectors, and a listed mode's share of the heat is that of all its equivalent wavevectors together. The modes nearest Γ also stand for the longer waves that the mesh misses, so their shares, and those of the lowest frequencies, depend on the mesh.", "Tunnelling between branches is in the conductivity, and is left out of the shares of the heat and of the medians.", "The grains' walls are taken to scatter every phonon. The values by axis within one grain include tunnelling.", "An element's sites are numbered in the order in which the structure lists them.", "Wavevectors q are in the reciprocal axes of the conventional cell.", "The remaining notes are on the crystal's structure and ground state.", "The gap in r²SCAN is typically 20 to 30% too narrow, by our tests."], "values": {"conductivity_W_per_m_K": 14, "conductivity_by_axis_W_per_m_K": {"a": 21, "b": 10, "c": 12}, "isotopically_pure_conductivity_W_per_m_K": 15, "conductivity_in_100_nm_grains_W_per_m_K": 7.1, "conductivity_by_axis_within_one_100_nm_grain_W_per_m_K": {"a": 12, "b": 4.3, "c": 5.3}, "frequency_below_which_heat_is_carried_in_100_nm_grains_cm-1": {"50%": 83, "90%": 152}, "percent_of_heat_by_the_lowest_three_branches_in_100_nm_grains": 39, "lattice_thermal_diffusivity_mm2_per_s": 9.3, "isochoric_heat_capacity_MJ_per_m3_K": 1.54, "heat_carriers": {"median_free_path_nm": 110, "median_speed_km_per_s": 2.4, "median_lifetime_ps": 42, "percent_of_heat_capacity_that_carries_half_the_heat": 1.6}, "heat_carriers_along_the_best_direction": {"median_speed_km_per_s": 2.0, "median_lifetime_ps": 27, "percent_of_heat_capacity_that_carries_half_the_heat": 2.0}, "heat_carriers_along_the_worst_direction": {"median_speed_km_per_s": 1.9, "median_lifetime_ps": 69, "percent_of_heat_capacity_that_carries_half_the_heat": 0.35}, "frequency_below_which_heat_is_carried_cm-1": {"50%": 56, "90%": 134}, "percent_of_heat_by_frequency_cm-1": {"0 to 40": 35, "40 to 60": 18, "60 to 80": 16, "80 to 100": 9, "100 to 120": 8, "120 to 140": 7, "140 to 160": 3, "over 160": 4}, "percent_of_heat_by_branch": {"1": 23, "2": 23, "3": 15, "4": 6, "5": 5, "6": 4, "7 to 33": 24}, "modes_that_carry_the_most_heat": [{"branch": 3, "at": "q = (0, 1/5, 0)", "equivalent_wavevectors": 2, "frequency_cm-1": 31, "speed_km_per_s": 5.2, "lifetime_ps": 150, "percent_of_heat": 2.2}, {"branch": 1, "at": "q = (1/15, 1/5, 1/11)", "equivalent_wavevectors": 8, "frequency_cm-1": 24, "speed_km_per_s": 2.6, "lifetime_ps": 180, "percent_of_heat": 2.0}, {"branch": 2, "at": "q = (1/15, 1/5, 0)", "equivalent_wavevectors": 4, "frequency_cm-1": 30, "speed_km_per_s": 3.4, "lifetime_ps": 180, "percent_of_heat": 1.8}, {"branch": 2, "at": "q = (1/15, 0, 1/11)", "equivalent_wavevectors": 4, "frequency_cm-1": 22, "speed_km_per_s": 2.7, "lifetime_ps": 260, "percent_of_heat": 1.7}, {"branch": 2, "at": "q = (0, 1/5, 1/11)", "equivalent_wavevectors": 4, "frequency_cm-1": 22, "speed_km_per_s": 2.7, "lifetime_ps": 260, "percent_of_heat": 1.7}, {"branch": 3, "at": "q = (0, 0, 1/11)", "equivalent_wavevectors": 2, "frequency_cm-1": 26, "speed_km_per_s": 4.7, "lifetime_ps": 150, "percent_of_heat": 1.6}, {"branch": 3, "at": "q = (1/15, 0, 0)", "equivalent_wavevectors": 2, "frequency_cm-1": 32, "speed_km_per_s": 5.2, "lifetime_ps": 110, "percent_of_heat": 1.6}, {"branch": 3, "at": "q = (1/15, 1/5, 0)", "equivalent_wavevectors": 4, "frequency_cm-1": 38, "speed_km_per_s": 4.4, "lifetime_ps": 80, "percent_of_heat": 1.4}], "heat_capacity_weighted_anharmonic_linewidth_percent_of_frequency": 0.56, "cubic_forces_at_classical_thermal_displacements_percent_of_harmonic": 16, "four_phonon_percent_of_heat_carrying_phonons_scattering": 14, "tunnelling_percent_of_conductivity": 1}, "structure": {"cell": {"a": 3.923, "b": 11.793, "c": 5.609}, "sites": [["Al", "1a", 0, 0, 0], ["Al", "2g", 0, 0.3412, 0.0043], ["Al", "2h", 0.5, 0.1637, 0.5115], ["As", "2g", 0, 0.1695, 0.2539], ["P", "1c", 0.5, 0, 0.7572], ["Se", "1b", 0, 0.5, 0.2478], ["Se", "2h", 0.5, 0.3379, 0.7401]], "relaxed_in": "r²SCAN", "starting_structure": "a calculated one, made by putting other elements into a structure from the Materials Project or the Crystallography Open Database and relaxing it with the learned potential PET-OMat"}, "ground_state": {"method": "r²SCAN", "program": "dft", "energy_above_hull_meV_per_atom": 6, "magnetic_order": "none"}, "notes_on_the_results": {"notes": ["The conductivity would be 20% higher without four-phonon scattering, and 3% lower in the relaxation-time approximation.", "Our own correction for the longest sound waves, which phono3py's mesh samples poorly, gives 10% of the conductivity.", "By the fitted force constants, the lowest optical mode at Γ is 53 cm⁻¹, moving the atoms mostly along a, with 84% of its kinetic energy on Se (83% on Se1); and the lowest mode of the waves that double the cell, at q = (0, 1/2, 0), is 24 cm⁻¹, moving the atoms mostly along a, with 37% of its kinetic energy on As, 28% on Al (13% on Al3) and 27% on Se (27% on Se2). Under 40 cm⁻¹ the fit can be off by tens of cm⁻¹, and can hide a weak instability. A mode can be low because its atoms are heavy, so these shares needn't show which atom is held most loosely.", "A separate calculation of its harmonic spectrum, by frozen waves, found no imaginary mode at its own wavevectors."]}, "run_times": {"this_property": ["Drawing of randomly displaced supercells: 1 s on 4 vCPUs (Intel Xeon).", "r²SCAN single point, 128 runs: from 8 s (33 atoms, 12 k-points) to 20 s (55 atoms, 12 k-points) on 16 vCPUs, summing to 27 min.", "r²SCAN single point, 4 runs (33 atoms, 10 k-points): 20 to 23 s each on 4 vCPUs (AMD EPYC), summing to 85 s.", "r²SCAN DFPT permittivity and Born charges with their ground state (11 atoms, 64 k-points, further k-points of its own for the field's response): 36 s on 16 vCPUs (AMD EPYC).", "phono3py and FourPhonon, phonon Boltzmann transport with three-phonon scattering and randomly sampled four-phonon processes, after a fit of force constants to given forces (11 atoms, 825 three-phonon q-points): 2.2 min on 16 vCPUs (AMD EPYC).", "Together these used 7.9 vCPU-hours."]}}